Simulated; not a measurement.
{"formula": "Sc6As2PTe3", "space_group": "C2/m", "property": "relaxed structure and formation energy", "method": {"name": "r²SCAN", "program": "dft", "known_error": "On compounds other than oxides and halides in our tests, it missed measured formation enthalpies by 0.06 eV per atom and volumes by 1.6% on average. Its competing phases and elements may have used any of our builds. Put on one zero, their energies agreed within 0.13 meV per atom in nine of ten, but about one magnetic run in fifty ended in another state."}, "notes": ["A learned potential took the relaxation's first steps, and DFT finished it. No distortion of lower symmetry was looked for, except any that an order of spins or orbitals brings, so the crystal may be unstable against one.", "The values with spin–orbit coupling rest on a further run, with no atom moved. All the others leave it out.", "The hull is built from a list of measured and predicted phases of these elements, in the same method. Most of those were relaxed by a learned potential and then loosely by DFT, which in a few left the potential's cell as it was.", "In our tests the cohesive energies of 22 transition metals missed by 0.4 eV per atom on average, and a compound carries its elements' errors in proportion.", "The states at the Fermi level are averaged over about 0.1 eV.", "A label such as Sc1 counts that element's sites, in the structure's order.", "The formation energy is relative to hcp Sc (ferromagnetic in r²SCAN, unlike the real metal; the moments lower that metal by about 40 meV per Sc atom), black As (not its usual form), black P (measured enthalpies usually start from red P or else from white P, which lies higher) and trigonal Te.", "Our list of phases has no other structure of this formula, so none was compared."], "values": {"formation_energy_eV_per_atom": -1.533, "energy_above_hull_meV_per_atom": 37, "cohesive_energy_eV_per_atom": 4.88, "band_gap_eV": 0.0, "states_at_fermi_level_per_eV_per_atom": 0.42, "unenhanced_sommerfeld_coefficient_mJ_per_K2_per_mol_of_atoms": 0.98, "density_g_per_cm3": 5.1, "volume_Å3_per_atom": 22.6, "magnetic_order": "none", "formation_energy_with_spin_orbit_eV_per_atom": -1.529, "band_gap_with_spin_orbit_eV": 0.0, "states_at_fermi_level_with_spin_orbit_per_eV_per_atom": 0.42, "dimensions_of_bonding": 3, "is_polar": false, "nearest_neighbours_Å": {"Sc–P": 2.6, "Sc–As": 2.7, "Sc–Te": 2.96}, "neighbours": {"Sc1": "1 P at 2.60 Å, 2 As at 2.71 Å, 3 Te (2 at 2.97 and 1 at 3.04 Å) and 3 Sc (2 at 3.60 and 1 at 3.68 Å) [ScPAs₂Te₃ octahedron, angles 82 to 96°]", "Sc2": "3 As (2 at 2.70 and 1 at 2.72 Å), 3 Te (1 at 2.96 and 2 at 2.97 Å) and 3 Sc at 3.68 Å [ScAs₃Te₃ octahedron, angles 84 to 94°]", "Sc3": "2 P at 2.64 Å, 1 As at 2.73 Å, 3 Te (1 at 2.98 and 2 at 3.03 Å) and 3 Sc (1 at 3.51 and 2 at 3.60 Å) [ScP₂AsTe₃ octahedron, angles 82 to 97°]", "As": "6 Sc at 2.70 to 2.73 Å", "P": "6 Sc (2 at 2.60 and 4 at 2.64 Å)", "Te1 and Te2": "6 Sc at 2.96 to 3.04 Å"}, "lowest_mixture_of_other_formulas": [{"formula": "Sc2AsTe", "space_group": "P6_3/mmc", "share_of_atoms": 0.667, "formation_energy_eV_per_atom": -1.547, "structure_is_by_analogy": true}, {"formula": "Sc2PTe", "space_group": "P6_3/mmc", "share_of_atoms": 0.333, "formation_energy_eV_per_atom": -1.615, "structure_is_by_analogy": true}], "energy_above_that_mixture_meV_per_atom": 37}, "structure": {"cell": {"a": 17.571, "b": 3.954, "c": 8.079, "beta": 104.96}, "sites": [["Sc", "4i", 0.1534, 0, 0.0968], ["Sc", "4i", 0.1734, 0, 0.5621], ["Sc", "4i", 0.4939, 0, 0.7799], ["As", "4i", 0.3335, 0, 0.6681], ["P", "2a", 0, 0, 0], ["Te", "2c", 0, 0, 0.5], ["Te", "4i", 0.3318, 0, 0.1669]], "relaxed_in": "r²SCAN", "before_relaxation": {"source": "a calculated one from the Alexandria database", "space_group": "C2/m", "cell": {"a": 17.601, "b": 3.957, "c": 8.091, "beta": 105.1}, "sites": [["Sc", "4i", 0.153, 0, 0.096], ["Sc", "4i", 0.1734, 0, 0.562], ["Sc", "4i", 0.4939, 0, 0.7803], ["As", "4i", 0.3335, 0, 0.6686], ["P", "2a", 0, 0, 0], ["Te", "2c", 0, 0, 0.5], ["Te", "4i", 0.3316, 0, 0.1669]]}}, "notes_on_the_results": {"notes": ["Through its 2 As, 1 P and 3 Te, Sc1 shares edges with 12 Sc, and corners with 6 Sc (Sc–P/As/Te–Sc 177 to 180°). Through its 3 As and 3 Te, Sc2 shares edges with 12 Sc, and corners with 6 Sc (Sc–As/Te–Sc 177 to 180°). Through its 1 As, 2 P and 3 Te, Sc3 shares edges with 12 Sc, and corners with 6 Sc (Sc–P/As/Te–Sc 178 to 180°).", "No lower state came from starting with parallel spins."]}, "run_times": {"relaxation_and_ground_state": ["The learned potential PET-MAD, first guess at the structure, which DFT may not use (12 atoms): 10 s on 4 vCPUs (AMD EPYC).", "r²SCAN single point, 2 runs (12 atoms): 12 s (135 k-points, light settings) and 14 s (36 k-points, spin-polarised) on 4 vCPUs (AMD EPYC).", "r²SCAN single point, 3 runs (12 atoms): from 9 s (135 k-points, spin-polarised, light settings) to 14 s (405 k-points) on 16 vCPUs (AMD EPYC), summing to 32 s.", "r²SCAN relaxation (12 atoms, 160 k-points, 4 steps): 15 s on 16 vCPUs (AMD EPYC).", "r²SCAN single point with band energies (12 atoms, 200 k-points, bands at 239 k-points): 20 s on 16 vCPUs (AMD EPYC).", "r²SCAN single point with density of states (12 atoms, 80 k-points, 640-point k-mesh for the density of states): 15 s on 16 vCPUs (AMD EPYC).", "r²SCAN+SOC single point with density of states (12 atoms, 80 k-points, 640-point k-mesh for the density of states): 58 s on 16 vCPUs (AMD EPYC).", "Together these used 40 vCPU-minutes."]}}